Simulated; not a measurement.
{"formula": "DyPtBi", "space_group": "F-43m", "property": "shifts of the vibrations at Γ with pressure", "method": {"name": "harmonic modes at Γ, from force constants by perturbation theory in r²SCAN, in cells with 2% less and more volume, with the shape and atoms relaxed", "program": "Our DFT code, with our own scripts for the modes and their slopes", "known_error": "In our only test on a metal, Sb, the slope was nearly twice the measured one, while in 14 insulators without moments, half of 62 measured slopes, all under 10 cm⁻¹ per GPa, were met within 0.4."}, "notes": ["A Grüneisen parameter is −d ln ν/d ln V, and a slope is that times the frequency over the bulk modulus, both at zero pressure and 0 K.", "In our tests, two codes' Grüneisen parameters differed by up to 0.15 for lines above 170 cm⁻¹, and mostly by up to 0.4 for those from 90 to 150, and none under 90 was compared. For a line near 90 cm⁻¹ that pressure softens fast, they were −5.9 and −4.4.", "In our tests on 20 non-magnetic metals in r²SCAN, 1.5 times the k-points along each axis changed the highest line's Grüneisen parameter by 3% or less in 18, and by 10 and 14% in the other two.", "The k-points can move a metal's low modes far: in our tests a denser mesh raised one by half in one metal, and made a large imaginary one real in another.", "The vibrations are calculated without spin–orbit coupling, which can shift them with such heavy atoms.", "Our tests of these vibrations against measurement had no crystal with a partly filled 4f shell in the core.", "The remaining notes are on the crystal's structure and ground state.", "Dy is calculated as trivalent, with its 4f electrons held in the core, so their moment and levels are left out. Its PAW file is pslibrary's, regenerated with an added f projector that was set by agreement with VASP.", "The ground state's values with spin–orbit coupling are our DFT code's without it, plus the changes that VASP finds in r²SCAN, since our DFT code can't add it with our PAW files that hold 4f electrons in the core."], "caution": "Some of these results are doubtful; see the notes after them.", "structure": {"cell": {"a": 6.686}, "sites": [["Dy", "4a", 0, 0, 0], ["Pt", "4c", 0.25, 0.25, 0.25], ["Bi", "4b", 0.5, 0.5, 0.5]], "relaxed_in": "r²SCAN", "starting_structure": "a calculated one from the Materials Project"}, "values": {"highest_mode_slope_cm-1_per_GPa": 2.7, "highest_mode_gruneisen_parameter": 2.0, "least_gruneisen_parameter_of_modes_from_50_cm-1": 2.0, "modes": [{"frequency_cm-1": 113, "symmetry": "T2", "allowed_in": "Raman and infrared", "gruneisen_parameter": 2.5, "slope_cm-1_per_GPa": 2.8, "kinetic_energy_and_motion": "Bi 53%, Pt 47%; stretches Pt–Bi"}, {"frequency_cm-1": 131, "symmetry": "T2", "allowed_in": "Raman and infrared", "gruneisen_parameter": 2.0, "slope_cm-1_per_GPa": 2.7, "kinetic_energy_and_motion": "Dy 71%, Pt 19%"}], "bulk_modulus_GPa": 99}, "ground_state": {"method": "r²SCAN", "program": "our DFT code", "energy_above_hull_meV_per_atom": 0, "magnetic_order_without_4f_moments": "none"}, "notes_on_the_results": {"notes": ["If it's really a metal, free electrons largely hide the infrared lines.", "A separate calculation of its harmonic spectrum, by frozen waves, found no imaginary mode at its own wavevectors.", "The remaining notes are on the crystal's structure and ground state.", "The ground state's bands, in r²SCAN, touch or overlap only slightly, and that functional can close a real gap."]}, "run_times": {"this_property": ["Our DFT code, r²SCAN relaxation in a fixed cell, 3 runs (3 atoms, 14×14×14 k-mesh, 1 step): 15 to 33 s each on 4 vCPUs (Intel Xeon), summing to 70 s.", "Our DFT code, r²SCAN DFPT Γ-point phonons with their ground state, 3 runs (3 atoms, 14×14×14 k-mesh): 96 s to 3.0 min each on 16 vCPUs (Intel Xeon), summing to 6.8 min.", "Together these used 1.9 vCPU-hours."]}}